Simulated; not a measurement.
{"formula": "CaLa2Ni3Pt6", "space_group": "R-3m", "property": "electric field gradients and quadrupole couplings", "method": {"name": "r²SCAN", "program": "our DFT code", "known_error": "These runs use our DFT code's usual PAW data, as the ground state did."}, "notes": ["The gradients are for atoms at rest. Vzz is the tensor's principal value of largest size. A coupling is the size of eQVzz/h, for the isotope's tabulated quadrupole moment Q (Stone, IAEA, INDC(NDS)-0833, 2021). A site's number counts its element's sites in the structure's order.", "Spin–orbit coupling is left out, which can move the gradients at and beside Pt. In our tests it moved some heavy elements' by next to nothing, and Bi's in Bi₂Se₃ by over half.", "We haven't compared a gradient at Pt with measurement, so the known error doesn't cover it.", "The gradients are those of the magnetic state, whose order, uneven filling of the orbitals or slight distortion can give a site a gradient or an asymmetry that the structure's symmetry forbids. Where it makes a site's atoms differ, the largest is given. An NQR line leaves out the hyperfine field of that order, which would split it.", "The remaining notes are on the crystal's structure and ground state.", "r²SCAN can give a metal moments that are too large, or that the real one lacks, and can choose the wrong order."], "caution": "Some of these results are doubtful; see the notes after them.", "structure": {"cell": {"a": 5.44, "c": 25.032}, "sites": [["Ca", "3a", 0, 0, 0], ["La", "6c", 0, 0, 0.1389], ["Ni", "3b", 0, 0, 0.5], ["Ni", "6c", 0, 0, 0.3326], ["Pt", "18h", 0.1668, 0.8332, 0.2527]], "relaxed_in": "r²SCAN", "starting_structure": "a calculated one from the Open Quantum Materials Database"}, "values": {"sites": {"Ca": {"Vzz_1e21_V_per_m2": 2.81, "asymmetry": 0.0, "isotope": "43Ca", "quadrupole_coupling_size_MHz": 2.77, "highest_NQR_line_MHz": 0.593}, "La": {"Vzz_1e21_V_per_m2": -1.49, "asymmetry": 0.0, "isotope": "139La", "quadrupole_coupling_size_MHz": 7.4, "highest_NQR_line_MHz": 1.59}, "Ni1": {"Vzz_1e21_V_per_m2": -2.46, "asymmetry": 0.0, "isotope": "61Ni", "quadrupole_coupling_size_MHz": 9.65, "highest_NQR_line_MHz": 4.82}, "Ni2": {"Vzz_1e21_V_per_m2": 1.48, "asymmetry": 0.0, "isotope": "61Ni", "quadrupole_coupling_size_MHz": 5.79, "highest_NQR_line_MHz": 2.89}, "Pt": {"Vzz_1e21_V_per_m2": -26.6, "asymmetry": 0.2, "Vzz_axis": "at 45° to its shortest bond (to Ni)"}}}, "ground_state": {"method": "r²SCAN", "program": "our DFT code", "energy_above_hull_meV_per_atom": 76, "magnetic_order": "ferromagnetic"}, "notes_on_the_results": {"notes": ["By Löwdin's projections in our DFT code, Pt's d orbitals hold 9.00 electrons, and dxy + dx²−y² − (dxz + dyz)/2 − dz² is +0.11, with z along the axis of Vzz. These counts move charge from anions to cations, so they compare only between sites with like neighbours, and to about 0.03 electron. A positive imbalance makes Vzz more positive, but uneven p orbitals, which aren't counted, often outweigh it.", "The gradient at Pt is what is left of large parts that cancel.", "The gradient at Ni1 and Ni2 is less sure than the known error says. In our repeats of gradients over 0.3 × 10²¹ V/m² that passed our other checks, our DFT code's and VASP's sizes differed by over a quarter at 17 of 48 sites of Ni, against 4% of the sites of most other elements.", "At Ca, La, Ni1 and Ni2, a coarser mesh of k-points may change the gradient by up to a quarter, or by 0.04 × 10²¹ V/m² where it is small."]}, "run_times": {"this_property": ["Our DFT code, r²SCAN single point with electric field gradients (12 atoms, 864 k-points, spin-polarised): 2.3 min on 16 vCPUs (Intel Xeon).", "Our DFT code, r²SCAN single point with electric field gradients on a coarser k-mesh as a check (12 atoms, 500 k-points, spin-polarised): 3.8 min on 4 vCPUs (Intel Xeon).", "Our DFT code, r²SCAN single point (12 atoms, 512 k-points, spin-polarised): 91 s on 16 vCPUs (Intel Xeon).", "Together these used 76 vCPU-minutes."]}}